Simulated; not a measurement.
{"what": "Modifying a surface, as before an etch: added S, on bare CoSi₂(111), ending in a Si–Co–Si trilayer", "coverage": "1 S atom in the cell, which is 0.9 per nm², or 1/9 for each (1×1) cell of the unreconstructed face", "series": "The coverage changes, through 1, 4, 9, 14 and 18 in the cell.", "method": "Plane-wave PAW DFT in our DFT code, with a smooth cutoff centred on 570 eV, a shifted 3×3 mesh, a dipole correction, and Gaussian smearing of 0.2 eV, extrapolated to zero. Slabs and gases were relaxed in r²SCAN+rVV10. RPBE and rev-vdW-DF2 are single points on the r²SCAN+rVV10 structures and lattice, and of those only rev-vdW-DF2 has dispersion. The cell keeps the untreated lattice, so a modified layer can be strained. Energies have no zero-point, thermal or spin–orbit terms, and none is a barrier. Each slab's energy had a search for lower electronic states, spin-polarised ones included. Each gas is the lowest of a few shapes, in each functional's own lowest spin, which needn't be the measured ground state.", "starting_surface": "Co₂₇Si₅₄, over 109.8 Å². The slab was cut from the bulk crystal, with 3 Si–Co–Si trilayers. The lowest is held at the bulk's places.", "search": "Basin hopping with short anneals, on the learned potentials PET-MAD-XS and PET-MAD-S (1.6), which have no spin, tried 5,901 structures, with the added atoms on the surface, in its bonds and beneath it. The lowest structures with other added elements were also tried here, first on a learned potential. The surface's own atoms could move, but none was added or lost. A structure didn't count if a molecule had come off, if two like added atoms had bonded, if one lay among the held atoms, or if it stood over 6 Å above the starting top. DFT calculated 3 of them and relaxed 3, with PET-MAD-S choosing the optimiser's steps. DFT ranked them without spin, apart from the few that had a search for lower states. The lowest in this cell needn't be the real surface's form, nor one that it can reach.", "known_errors": "This surface's values haven't been checked against measurements. On elemental metals, r²SCAN+rVV10 overbound 14 measured adatoms by a mean 12% of their bonds (0.41 eV), and RPBE erred by 5%. Against nine measured enthalpies of reactions among main-group gases, the bare electronic energies were off by a mean 2% (0.16 eV) in r²SCAN+rVV10, 8% in RPBE, 5% in rev-vdW-DF2 and 2% in HSE06. Against four of tungsten's fluorides, which also lack spin–orbit coupling, r²SCAN+rVV10 overbound by a mean 7% (0.9 eV). Removal energies haven't been checked against measurements, and aren't etch rates. They can jump by several eV between coverages, with how well the hole heals. Of about 1,600 whose remaining atoms another calculation also reached, a fifth were over 10% lower with the rest in its lowest known form. RPBE's removal energies can be far below the others'. In one test each on Si, TiN and HfO₂, relaxing the slabs in RPBE at its own volume raised them by 1, 5 and 19% (up to 0.65 eV), which closed under a fifth of that difference. A second search, twice as hard and from another seed, ended over 0.05 eV a cell above or below the first in 3 of 78 plain overlayers, and in 33 of 76 rebuilt layers. Those 33 differed by a median 3% of the mean reaction energy (0.04 eV), and four by over 10%. On the same structures and one k-point, VASP differed from our DFT code by a mean 0.7% in both 173 reaction energies (0.01 eV) and 100 removal energies (0.03 eV). ", "lowest_structure_in_r²SCAN+rVV10": "The added atoms lie on the surface, and break none of its back bonds.", "reaction_energies_eV (negative is downhill)": [{"reaction": "1/2 S₂(g) → S(surface)", "mean_from_the_starting_surface": {"r²SCAN+rVV10": -2.03, "RPBE": -1.48, "rev-vdW-DF2": -1.89}, "methods_on_its_sign": "they agree"}, {"reaction": "S(g) → S(surface)", "mean_from_the_starting_surface": {"r²SCAN+rVV10": -4.46, "RPBE": -3.83, "rev-vdW-DF2": -4.35}, "methods_on_its_sign": "they agree"}, {"reaction": "H₂S(g) → S(surface) + H₂(g)", "mean_from_the_starting_surface": {"r²SCAN+rVV10": -1.21, "RPBE": -0.72, "rev-vdW-DF2": -1.12}, "methods_on_its_sign": "they agree"}], "taking_off_an_atom": {"about": "The energy to take one atom of the surface into the gas, alone or with ligands from within 5 Å. PET-MAD-S ranked up to 12 unlike atoms that have enough within that reach, mostly with only their own and the nearest others, and DFT relaxed what the easiest of those left behind. That had no further search, so each value is an upper bound on its reaction's energy in this cell. A lone atom was taken from a modified site. Bonds and moves are net changes, since a like atom can drop into the hole. Only these products were tried.", "from_this_surface": [{"leaves_as": "Co(g)", "its_unpaired_electrons_in_r²SCAN+rVV10": 3, "energy_eV": {"r²SCAN+rVV10": 5.62, "RPBE": 4.84, "rev-vdW-DF2": 5.87}, "methods_on_the_sign": "they agree", "bonds_cut": {"Co–Si": 7, "Co–S": 1}, "net_bonds_gained_by_the_rest": {"Si–S": 2}, "atoms_tried": 1, "largest_move_of_the_rest_Å": 0.89}, {"leaves_as": "SiS(g)", "its_unpaired_electrons_in_r²SCAN+rVV10": 0, "energy_eV": {"r²SCAN+rVV10": 4.39, "RPBE": 3.0, "rev-vdW-DF2": 3.89}, "methods_on_the_sign": "they agree", "bonds_cut": {"Co–Si": 3, "Co–S": 1, "Si–S": 1}, "its_ligands": "It had none of its 1 ligand, and took 1 from other atoms.", "atoms_tried": 5, "largest_move_of_the_rest_Å": 0.17}], "from_the_starting_surface": [{"leaves_as": "Co(g)", "its_unpaired_electrons_in_r²SCAN+rVV10": 3, "energy_eV": {"r²SCAN+rVV10": 6.18, "RPBE": 5.77, "rev-vdW-DF2": 6.63}, "methods_on_the_sign": "they agree", "bonds_cut": {"Co–Si": 7}, "atoms_tried": 1, "largest_move_of_the_rest_Å": 0.15}]}, "the_modified_layer": {"about": "All in r²SCAN+rVV10, as means over each group. For the surface's own atoms, two numbers are the values before and after the modification. Bonds are judged by distance. A back bond joins two of the starting surface's atoms, other than H and terminal groups, and counts as broken once it's 25% longer or another atom has gone into it. ICOHP (more negative for a stronger covalent bond, and not a bond energy) and the bond order ICOBI come from our DFT code's own, still provisional projection, and compare only between bonds of the same elements. Bader's charges are left out where their basins are in doubt. Löwdin's depend on the projection, and show only trends.", "added_atoms": [{"atoms": "1 S, bonded to 1 Co and 1 Si", "height_over_those_Å": 1.82, "Bader_charge_e": -0.97, "Löwdin_charge_e": -0.24, "S–Co": {"length_Å": 2.265, "ICOHP_eV": -1.97, "ICOBI": 0.36}, "S–Si": {"length_Å": 2.098, "ICOHP_eV": -7.37, "ICOBI": 1.03}}], "lowest_and_highest_added_atom_over_the_starting_top_Å": [1.55, 1.55], "mean_distance_to_the_nearest_like_added_atom_Å": {"S": 11.26}, "the_surface's_atoms": [{"atoms": "1 Co, bonded to 1 S of the added atoms", "rise_Å": 0.13, "Bader_charge_e": [-1.02, -0.74], "change_of_Löwdin_charge_e": 0.05, "back_bonds_an_atom": {"before": 7.0, "kept": 7.0}, "kept_back_bonds": {"to": "Si", "length_Å": [2.287, 2.327], "ICOHP_eV": [-2.06, -1.81], "ICOBI": [0.352, 0.303]}}, {"atoms": "1 Si, bonded to 1 S of the added atoms", "rise_Å": 0.01, "Bader_charge_e": [0.41, 1.05], "change_of_Löwdin_charge_e": 0.23, "back_bonds_an_atom": {"before": 3.0, "kept": 3.0}, "kept_back_bonds": {"to": "Co", "length_Å": [2.264, 2.289], "ICOHP_eV": [-2.43, -2.05], "ICOBI": [0.438, 0.345]}}], "broken_back_bonds_in_the_cell": 0}, "levels_eV": {"work_function_before_and_after": {"r²SCAN+rVV10": [5.33, 5.41], "RPBE": [5.05, 5.13], "rev-vdW-DF2": [5.3, 5.38]}, "its_change": {"r²SCAN+rVV10": 0.08, "RPBE": 0.08, "rev-vdW-DF2": 0.08}}, "other_structures": {"others_that_r²SCAN+rVV10_relaxed_to_within_0.01_to_0.2_eV_a_cell": 0, "some_with_other_sites_or_bonds (which needn't be the next lowest)": [{"r²SCAN+rVV10_energy_above_this_one_eV_a_cell": 0.0, "added_atoms": "1 S bonded to 1 Co and 2 Si. Broken bonds of the surface's own: 0."}, {"r²SCAN+rVV10_energy_above_this_one_eV_a_cell": 0.62, "added_atoms": "1 S bonded to 1 Co and 2 Si. Broken bonds of the surface's own: 1."}]}, "structure": {"about": "Relaxed in r²SCAN+rVV10, in Cartesian Å, and without its 36 deepest atoms.", "cell": [[11.259, 0.0, 0.0], [-5.629, 9.75, 0.0], [0.0, 0.0, 27.0]], "added": ["S 0.71 6.09 11.14"], "others": ["Si -1.94 5.37 9.61", "Si 0.01 8.74 9.61", "Si -3.76 8.67 9.61", "Si 7.53 2.15 9.60", "Si 1.94 5.38 9.59", "Si 3.77 2.15 9.56", "Si 5.65 5.41 9.56", "Si 3.77 8.67 9.55", "Si 0.00 2.15 9.55", "Co -0.04 6.53 9.05", "Co -3.74 6.51 8.95", "Co -1.88 9.73 8.95", "Co -1.86 3.26 8.94", "Co 1.88 9.73 8.94", "Co -5.62 9.75 8.94", "Co 5.65 3.24 8.92", "Co 3.76 6.49 8.85", "Co 1.89 3.25 8.85", "Si 1.86 7.56 8.15", "Si 0.01 4.36 8.15", "Si 3.80 4.30 8.14", "Si -1.86 7.58 8.14", "Si 9.38 1.08 8.14", "Si 5.65 7.59 8.13", "Si 1.89 1.06 8.13", "Si 7.51 4.33 8.13", "Si 5.64 1.08 8.13", "Si -0.01 6.51 6.68", "Si -3.74 6.50 6.65", "Si -1.87 9.74 6.65", "Si -1.87 3.25 6.64", "Si 1.88 9.75 6.64", "Si 11.26 0.00 6.64", "Si 5.64 3.24 6.62", "Si 1.88 3.24 6.57", "Si 3.76 6.50 6.57", "Co 1.87 7.58 5.86", "Co 0.00 4.34 5.86", "Co 3.75 4.34 5.85", "Co -1.87 7.58 5.85", "Co 9.38 1.08 5.84", "Co 5.65 7.59 5.84", "Co 1.88 1.07 5.84", "Co 5.63 1.08 5.84", "Co 7.51 4.33 5.84"]}, "run_times": ["r²SCAN+rVV10 relaxation of the starting surface in our DFT code, with other functionals' single points (81 atoms): 1,165 s on 16 vCPUs (AMD EPYC).", "r²SCAN+rVV10 relaxations of a gas in our DFT code, with other functionals' single points, 6 runs (1 to 3 atoms): 29 to 671 s each on 8 vCPUs (AMD EPYC).", "relaxations with the treatment undone, on the learned potential PET-MAD-S (1.6): 21 s on 32 vCPUs (AMD EPYC 9755).", "r²SCAN+rVV10 relaxations of the surfaces that products leave behind, in our DFT code, with other functionals' single points, 2 runs (80 to 81 atoms): 651 to 1,150 s each on 32 vCPUs (AMD EPYC, Intel Xeon).", "basin hopping on the learned potentials PET-MAD-XS and PET-MAD-S (1.6), 2 runs (82 atoms): 823 to 887 s each on 16 vCPUs (AMD EPYC, Intel Xeon).", "r²SCAN+rVV10 relaxations of a coverage's candidates in our DFT code, with other functionals' single points (82 atoms): 1,377 s on 32 vCPUs (AMD EPYC).", "relaxations with a learned potential, and not DFT (82 atoms): 1 s on one shared H100."]}